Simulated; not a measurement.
{"formula": "HfO2", "space_group": "Pca2_1", "property": "point defect", "of": {"defect": "Si on Hf's site"}, "method": {"name": "DD-RSH-CAM supercell at one k-point, with the atoms relaxed from where r²SCAN left them after a search in PBEsol, and corrected for its size, with r²SCAN's changes of energy in a larger supercell of 192 atoms", "program": "VASP 6.6.1, with our DFT code for the band gap and the permittivities, and pydefect 0.10.1 for the correction", "known_error": "This sort of defect wasn't checked systematically, but donors' levels deeper than 0.1 eV were 0.4 eV from measured ones on average, and anion vacancies' 0.2 eV; those tests had no larger supercell and no relaxation in the hybrid. This method failed a later check on impurities of many sorts, though it would have passed without the cases in Ge. It missed 6 of 24 measured levels, and we allowed at most a fifth. With each missed one put at a band edge, it was off by 19% of the gap on average, and a guess of mid-gap by 28%. That leaves out 82 more, which it hadn't settled or hadn't been run for. Of the 17 in hosts other than Ge it missed 3, and was off by 14%, against that guess's 25%."}, "notes": ["Charges from +4 to −2 were calculated, in a supercell of 96 atoms whose images lie 10.5 Å apart. There, at one mean-value k-point, away from Γ, VASP relaxed 70 defect structures with PBEsol, and then, with r²SCAN, the best at each charge that the defect held. A relaxation stops, often at its first step in the second functional, once it is predicted to gain under 4 meV more in the first or 8 meV in the second, and that gain is counted. One that runs out of steps may have up to 50 meV left. The size correction (after Kumagai and Oba) uses a static permittivity of 19 to 24 by axis.", "An electron that might trap itself beside it wasn't sought. This Si has no valence electron left to give once the defect's charge is 0, so at +4 the further holes are on the host's atoms, some of which may have formed a new bond. Only the nearest neighbours are listed, so longer bonds may be left out.", "The remaining notes are on the crystal's structure and ground state.", "The gap in r²SCAN is typically 20 to 30% too narrow, by our tests."], "caution": "Some of these results are doubtful; see the notes after them.", "values": {"host_band_gap_eV": 7.19, "stable_charges": null, "transition_levels": [{"charges": "+4/+1", "above_valence_band_eV": null, "below_conduction_band_eV": null}, {"charges": "+1/0", "above_valence_band_eV": null, "below_conduction_band_eV": null}, {"charges": "0/-1", "above_valence_band_eV": 5.53, "below_conduction_band_eV": 1.65}, {"charges": "-1/-2", "above_valence_band_eV": 5.64, "below_conduction_band_eV": 1.55}]}, "structure": {"cell": {"a": 5.247, "b": 5.031, "c": 5.06}, "sites": [["Hf", "4a", 0.0325, 0.233, 0], ["O", "4a", 0.133, 0.43, 0.3602], ["O", "4a", 0.2321, 0.9611, 0.7499]], "relaxed_in": "r²SCAN", "starting_structure": "a calculated one from the Materials Project"}, "ground_state": {"method": "r²SCAN", "program": "our DFT code", "energy_above_hull_meV_per_atom": 20, "magnetic_order": "none"}, "notes_on_the_results": {"notes": ["VASP then relaxed the perfect cell and seven of the defect's structures in DD-RSH-CAM, on the same lattice. The perfect cell's atoms moved by up to 0.05 Å, which gained 0.15 eV, and the defect's structures were given the same moves beforehand. The valence-band top is the perfect cell's highest level, moved by r²SCAN's step from its k-point to the true top. The gap of 7.19 eV is DD-RSH-CAM's by our DFT code on r²SCAN's structure, plus the 0.07 eV by which relaxing widened it at the cell's k-point. These values leave out spin–orbit coupling, which narrows the ground state's gap by 0.05 eV. DD-RSH-CAM's share of exact exchange falls from 100% at short range to 21% at long range, which is the inverse of the crystal's electronic permittivity, and is half way between at 0.3 Å. Where a band edge is made of d levels whose shell isn't full, DD-RSH-CAM's gap can be far too wide: by 1 to 3 eV in the monoxides from MnO to NiO (Liu et al., 2020, J. Phys.: Condens. Matter 32, 015502). In our tests it is 0.7 eV too wide in TiO₂, whose shell is empty, and in LiCoO₂, whose cobalt has no moment, it is 6.5 eV where HSE06 gives 4.2.", "The study in r²SCAN has these doubts. At a charge of +1, but for the move of the valence-band top to HSE06's, holes are bound hardly more deeply than in the perfect crystal, if at all, and may lie on the host. So that charge isn't counted. Whether a charge more positive than 0 is stable isn't known, since that turns on an energy that this method can't give. The hybrid started only from its structures, so a level beside a charge of +1 isn't settled here either.", "With r²SCAN, VASP also relaxed the states that are stable or nearly so in a larger supercell, of 192 atoms whose images lie 14.3 Å apart, and corrected them likewise. That changed their energies by +0.19 eV at +4, 0.00 eV at +3, +0.03 eV at +2, +0.05 eV at +1, +0.06 eV at 0, −0.01 eV at −1 and −0.04 eV at −2. DD-RSH-CAM wasn't run in that cell, and its energies at those charges are given the same changes.", "As the Fermi level rises through the gap, the defect's charge seems to go from +4 to +1, then 0, then −1, then −2. (+4/+1) isn't settled, and came out 1.59 eV above the valence-band top and 5.59 eV below the conduction-band bottom. It takes more than one electron at once (negative U), and there the charge +3 lies 0.15 eV higher and +2 lies 0.00 eV higher. (+1/0) isn't settled, and came out 1.82 eV above the valence-band top and 5.36 eV below the conduction-band bottom. (0/−1) lies 5.53 eV above the valence-band top and 1.65 eV below the conduction-band bottom. (−1/−2) lies 5.64 eV above the valence-band top and 1.55 eV below the conduction-band bottom.", "Counting from the valence-band top, the study from r²SCAN's energies, in HSE06's gap of 6.1 eV, has (+4/+3) at 0.53 eV; (+3/+2) at 0.55 eV; (+2/+1) at 0.92 eV; (+1/0) at 0.98 eV; (0/−1) at 4.74 eV; (−1/−2) at 4.99 eV. That puts (+4/+3) 5.55 eV, (+3/+2) 5.53 eV, (+2/+1) 5.17 eV, (+1/0) 5.11 eV, (0/−1) 1.34 eV and (−1/−2) 1.09 eV below HSE06's conduction-band bottom. Not all of that study's levels are settled.", "At a charge of 0, it has 6 O at 1.70 to 2.40 Å, where Hf had 7 O at 2.03 to 2.29 Å. At a charge of −1, with one unpaired electron and 56% of the atoms' spin on one Si, it has 3 O at 1.65 to 1.69 Å, where Hf had 7 O at 2.03 to 2.29 Å, and lies 0.7 Å off the site. At a charge of +1, with one unpaired electron and 77% of the atoms' spin on one O, it has 6 O at 1.78 to 1.87 Å, where Hf had 7 O at 2.03 to 2.29 Å, and lies 0.4 Å off the site. At a charge of −2, it has 3 O at 1.74 to 1.83 Å, where Hf had 7 O at 2.03 to 2.29 Å, and lies 0.5 Å off the site. At a charge of +4, it has 5 O at 1.65 to 1.88 Å, where Hf had 7 O at 2.03 to 2.29 Å, and lies 0.6 Å off the site, and 2 O atoms have moved 1.1 to 1.3 Å off their sites.", "At a charge of +2 it can rearrange, but the best such structure that was found misses being stable by 0.00 eV where it comes nearest: it has 6 O at 1.71 to 1.99 Å, where Hf had 7 O at 2.03 to 2.29 Å, and lies 0.4 Å off the site, and one O atom has moved 1.4 Å off its site.", "The defect's own relaxation in DD-RSH-CAM gained 0.19 eV at +4, 0.30 eV at +3, 0.13 eV at +2, 0.17 eV at +1, 0.13 eV at 0, 0.11 eV at −1 and 0.08 eV at −2.", "The following capture's numbers are only for information, and aren't settled, since its level isn't. At a charge of +1 the defect can capture an electron from the conduction-band bottom, which frees 5.36 eV. The atoms then move, by 5.7 amu^½ Å in mass-weighted distance, and give 1.98 eV to phonons, so the emission peaks at 3.38 eV. Of that relaxation, 0.33 eV is the correction for the cell's size, mostly for the ions' polarisation beyond it. The motion and its forces are only those within the cell. By the forces that set off that motion, the phonons' mean energy is 53 meV, and so the Huang–Rhys factor is 37. That makes the band 0.77 eV wide at half its height in the cold, and 0.87 eV at 300 K. The two states' parabolas cross 1.4 eV up, which is the classical barrier to capture without light. Any error in DD-RSH-CAM's gap passes into these energies.", "The charge −1 is stable by only 0.05 eV, which is within this method's error, so it may not be stable at all.", "The remaining notes are on the crystal's structure and ground state.", "The crystal lies 20 meV per atom above another structure of this formula, a measured one (COD 1528988) in space group P2_1/c."]}, "run_times": {"this_property": ["Our DFT code, r²SCAN DFPT permittivity and Born charges with their ground state (12 atoms, 96 k-points, further k-points of its own for the field's response): 10 s on 16 vCPUs (AMD EPYC).", "Our DFT code, RPA@r²SCAN dielectric matrix at one q-point with its ground state (12 atoms, 4 k-points, 1,199 empty bands, 150 eV screening cutoff): 20 s on 16 vCPUs (AMD EPYC).", "Our DFT code, DD-RSH-CAM single point (12 atoms, 36 k-points): 30 s on 16 vCPUs (AMD EPYC).", "Our DFT code, DD-RSH-CAM's screened stand-in single point with band energies (12 atoms, 36 k-points, bands at 10 k-points): 87 s on 16 vCPUs (AMD EPYC).", "Our DFT code, r²SCAN single point (12 atoms, 96 k-points): 13 s on 4 vCPUs (AMD EPYC).", "Our DFT code, HSE06 single point with band energies (12 atoms, 36 k-points, bands at 10 k-points): 60 s on 16 vCPUs (AMD EPYC).", "Our DFT code, r²SCAN single point with band energies (12 atoms, 128 k-points, bands at 4 k-points): 17 s on 4 vCPUs (AMD EPYC).", "Our DFT code, r²SCAN DFPT Γ-point phonons, permittivity and Born charges with their ground state (12 atoms, 96 k-points, further k-points of its own for the field's response): 32 s on 16 vCPUs (AMD EPYC).", "pydefect, finite-size charge corrections, 87 runs: 2 to 4 s each on 4 vCPUs, summing to 4.2 min.", "Its runs, timed or not, include those on the perfect crystal, and the semilocal search for the defect's structures."]}}